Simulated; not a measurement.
{"formula": "CaTiS3", "space_group": "Pnma", "property": "elastic stiffness", "method": {"name": "r²SCAN, from the stresses under strains of about 1% with the atoms relaxed, at 0 K", "program": "dft", "known_error": "In our tests of r²SCAN on semiconductors and insulators without moments, the bulk modulus was typically 6% from the measured one (167 crystals), and the shear modulus 4%, mostly too high (57)."}, "notes": ["The constants are the independent ones, in Voigt's notation, with x along a and y in the plane of a and b.", "The first three moduli are a polycrystal's, as Hill's means of Reuss's and Voigt's bounds, and they give the sound speeds and the Debye temperature. The hydrostatic bulk modulus is a single crystal's, in the limit of zero pressure. The minimum conductivity is Cahill's estimate of what vibrations alone would carry in the same solid fully disordered, at high temperature, and isn't the crystal's.", "An elastically stable crystal can still have unstable vibrations."], "values": {"bulk_modulus_GPa": 81.5, "shear_modulus_GPa": 45.8, "young_modulus_GPa": 116, "poisson_ratio": 0.26, "elastically_stable": true, "elastic_constants_GPa": {"C11": 159, "C12": 45.6, "C13": 61.3, "C22": 164, "C23": 42.4, "C33": 118, "C44": 34.7, "C55": 47.9, "C66": 54.3}, "density_g_per_cm3": 3.07, "hydrostatic_bulk_modulus_GPa": 80.8, "bulk_modulus_bounds_GPa": [80.8, 82.3], "shear_modulus_bounds_GPa": [44.6, 46.9], "universal_anisotropy_index": 0.27, "bulk_over_shear_modulus": 1.78, "young_moduli_along_x_y_z_GPa": [124, 144, 90.7], "linear_compressibilities_along_x_y_z_per_TPa": [3.07, 3.83, 5.49], "longitudinal_sound_speed_km_per_s": 6.82, "transverse_sound_speed_km_per_s": 3.86, "mean_sound_speed_km_per_s": 4.29, "debye_temperature_K": 472, "minimum_lattice_thermal_conductivity_W_per_m_K": 1.1}, "structure": {"cell": {"a": 6.78, "b": 9.247, "c": 6.36}, "sites": [["Ca", "4c", 0.0926, 0.25, 0.4681], ["Ti", "4a", 0, 0, 0], ["S", "4c", 0.4818, 0.25, 0.6086], ["S", "8d", 0.192, 0.5535, 0.6859]], "relaxed_in": "r²SCAN", "starting_structure": "a calculated one from the Alexandria database"}, "ground_state": {"method": "r²SCAN", "program": "dft", "energy_above_hull_meV_per_atom": 66, "magnetic_order": "none"}, "notes_on_the_results": {"notes": ["The remaining notes are on the crystal's structure and ground state.", "At its size, the gap in r²SCAN is typically 20 to 40% too narrow, by our tests, and can be under half the real one."]}, "run_times": {"this_property": ["r²SCAN relaxation in a fixed cell for the elastic constants, 7 runs (20 atoms, 144 k-points): from 19 s (1 step) to 66 s (4 steps) on 16 vCPUs (Intel Xeon), summing to 4.6 min."]}}